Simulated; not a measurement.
{"formula": "Ba8Ag3Au2", "space_group": "Cmmm", "property": "Mössbauer parameters", "of": {"nucleus": "197Au"}, "method": {"name": "r²SCAN", "program": "dft", "known_error": "Those of linear gold(I) were 11 to 38% too small, and those of square-planar gold(III) up to 1.9 mm/s off, most of all where the measured one is near zero. These runs use the DFT code's usual PAW data, as the ground state did."}, "notes": ["The hyperfine field rests on the calculated magnetic order, leaves out its orbital and dipolar parts, which can be as large, and isn't given as a value. It has hardly been tested at this nucleus, and may be several times off.", "Spin–orbit coupling is left out, which can move the gradients at and beside Au. In our tests it moved some heavy elements' by next to nothing, and Bi's in Bi₂Se₃ by over half.", "The gradients are those of the magnetic state, whose order, uneven filling of the orbitals or slight distortion can give a site a gradient or an asymmetry that the structure's symmetry forbids.", "The line was fitted to shifts from −1.47 to +2.45 mm/s, so one outside that range may be further off."], "caution": "The crystal's structure or ground state is in some doubt; see the notes after the results.", "structure": {"cell": {"a": 11.433, "b": 16.049, "c": 5.685}, "sites": [["Ba", "4i", 0, 0.1287, 0], ["Ba", "4i", 0, 0.3739, 0], ["Ba", "8q", 0.2464, 0.3723, 0.5], ["Ag", "2c", 0.5, 0, 0.5], ["Ag", "4g", 0.2496, 0, 0], ["Au", "4j", 0, 0.2471, 0.5]], "relaxed_in": "r²SCAN", "starting_structure": "a calculated one from the Alexandria database"}, "values": {"sites": {"Au": {"isomer_shift_mm_per_s": null, "quadrupole_splitting_mm_per_s": 0.58, "Vzz_1e21_V_per_m2": 5.14, "asymmetry": 0.66, "Vzz_axis": "along b", "contact_hyperfine_field_T": null}}}, "ground_state": {"method": "r²SCAN", "program": "dft", "energy_above_hull_meV_per_atom": 48, "magnetic_order": "ferromagnetic", "kind_of_order_is_decided_in_this_method": false}, "notes_on_the_results": {"notes": ["The parameters are for atoms at rest. Velocities are for the γ ray of 77.3 keV. The splitting has the sign of eQVzz, for the ground level's tabulated quadrupole moment Q of +547 mb (Stone, IAEA, INDC(NDS)-0833, 2021).", "At Au the isomer shift comes out as +7.00 mm/s.", "At Au, a coarser mesh of k-points changes the quadrupole splitting by 0.04 mm/s.", "At Au the calculation gives a contact hyperfine field of −62.5 T, counted as positive along the crystal's net spin moment.", "The isomer shift is against a source in Pt, from the density at the nucleus by a straight line that is fitted to the measured shifts of 12 sites. It misses those by nearly a fifth of their range, so the shift isn't given as a value.", "The remaining notes are on the crystal's structure and ground state.", "The magnetic order is undecided, since no order with opposed spins was tried. DFT often gives a metal weak moments that the real one lacks, so this one's may not be real."]}, "run_times": {"this_property": ["r²SCAN single point with electric field gradients (13 atoms, 384 k-points, spin-polarised): 2.1 min on 16 vCPUs (Intel Xeon).", "r²SCAN single point with electric field gradients on a coarser k-mesh as a check (13 atoms, 180 k-points, spin-polarised): 2.8 min on 16 vCPUs (Intel Xeon).", "Together these used 79 vCPU-minutes."]}}